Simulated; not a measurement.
{"formula": "ErAgP2Se6", "space_group": "P-31c", "property": "orbital make-up of the electronic states", "method": {"name": "r²SCAN+rVV10, with Löwdin's projections of the states", "program": "our DFT code", "known_error": "In our tests on 61 crystals, our DFT code and VASP agreed within 0.05 eV on a centre and 1 point on a share nine times in ten, but another choice of orbitals often changes a share by 10 to 60% of itself, and typically moves a centre by 0.1 eV, or by 0.3 for an early metal's d and 0.7 for a metal's p."}, "notes": ["Our DFT code projects the states on free atoms' orbitals, made orthogonal by Löwdin's method, and our own script averages over energy, so counts and shares are approximate.", "A shell's centre is the mean energy of the middle 80% of its filled states, over all its element's atoms, and its marks are the means around their 10% and 90% points. Its count includes its share of the bonds, so a formally empty shell has one too.", "Energies are from the valence-band top, and states are counted down to −12 eV, or −17 for Er 5d, P 3p and Se 4p. A shell may have gaps between its marks, so its centre is a mean and needn't be a level. Weight in a distant band can pull a mark far out, and the centre too.", "The shares of the highest filled and the lowest empty state are means over any states that are degenerate with them. Those within 0.3 eV can differ, since a flatter band nearby can outweigh that state.", "The rest of the states lies in shells that aren't named, such as most elements' outer s, or in no orbital, as between the atoms. Most metals' empty p shells aren't projected on, so their neighbours' counts and shares take in part of that weight.", "The d shell of Er is wide enough to take in part of the neighbours' states, so its weight in the filled states can be too high.", "These states are calculated without spin–orbit coupling, which would split Se 4p.", "The remaining notes are on the crystal's structure and ground state.", "Er is calculated as trivalent, with its 4f electrons held in the core, so their moment and levels are left out. Its PAW file is pslibrary's, regenerated with an added f projector that was set by agreement with VASP.", "r²SCAN+rVV10 puts Cu's and Ag's filled d levels too high, so such a compound's gap is typically 0.6 to 1.1 eV too narrow, and can close."], "structure": {"cell": {"a": 6.567, "c": 13.478}, "sites": [["Ag", "2c", "1/3", "2/3", 0.25], ["Er", "2a", 0, 0, 0.25], ["P", "4f", "1/3", "2/3", 0.6663], ["Se", "12i", 0.0199, 0.3438, 0.6175]], "relaxed_in": "r²SCAN+rVV10", "starting_structure": "a calculated one from the Materials Project"}, "values": {"filled_shells": {"Ag 4d": {"electrons_per_atom": 9.9, "centre_eV": -3.03, "lower_mark_eV": -3.6, "upper_mark_eV": -1.4}, "Er 5d": {"electrons_per_atom": 1.8, "centre_eV": null, "lower_mark_eV": null, "upper_mark_eV": -1.0}, "P 3p": {"electrons_per_atom": 3.0, "centre_eV": null, "lower_mark_eV": null, "upper_mark_eV": -2.9}, "Se 4p": {"electrons_per_atom": 4.5, "centre_eV": -2.55, "lower_mark_eV": -5.8, "upper_mark_eV": -0.6}}, "shares_within_0.3_eV_of_the_valence_band_top_percent": {"Se 4p": 74, "Ag 4d": 18, "Er 5d": 2, "P 3p": 2, "the rest": 3}, "shares_within_0.3_eV_of_the_conduction_band_bottom_percent": {"Er 5d": 35, "Se 4p": 31, "P 3p": 13, "Ag 4d": 2, "the rest": 20}, "shares_of_the_highest_filled_state_percent": {"Se 4p": 77, "Ag 4d": 17, "Er 5d": 2, "P 3p": 1, "the rest": 3}, "shares_of_the_lowest_empty_state_percent": {"Er 5d": 34, "Se 4p": 31, "P 3p": 13, "Ag 4d": 3, "the rest": 19}}, "ground_state": {"method": "r²SCAN+rVV10", "program": "our DFT code", "energy_above_hull_meV_per_atom": 0, "magnetic_order_without_4f_moments": "none"}, "notes_on_the_results": {"notes": ["Part of Er 5d lies far down, among the s bands, which pull its lower mark down to −12.1 eV, and can pull its centre too, which comes out at −3.47 eV, so neither is given as a value.", "Part of P 3p lies far down, among the s bands, which pull its lower mark down to −13.2 eV, and can pull its centre too, which comes out at −6.64 eV, so neither is given as a value."]}, "run_times": {"this_property": ["Our DFT code, r²SCAN+rVV10 single point with density of states (20 atoms, 75 k-points, 500-point k-mesh for the density of states): 48 s on 16 vCPUs (AMD EPYC)."]}}